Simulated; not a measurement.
{"formula": "Sr2NdSbO6", "space_group": "P2_1/c", "property": "lattice thermal conductivity", "of": {"temperature_K": 300}, "method": {"name": "the phonons' Boltzmann equation with three-phonon, four-phonon and isotope scattering, and wave-like tunnelling between branches, on forces from r²SCAN", "program": "Our DFT code, phono3py 4.13 and FourPhonon 1.3, with our own scripts for the force constants", "known_error": "In our test of r²SCAN near 300 K on 44 crystals that are bonded in three dimensions, it lay typically 13% above single crystals' measured values and 50% above polycrystals', and one in ten was off by a factor of 2."}, "notes": ["The crystal is taken as perfectly ordered, and any mixing of its elements on one kind of site, as in a solid solution, would usually lower the conductivity, and greatly if their masses differ widely.", "The conductivity is a mean over directions, for the perfect lattice as it is at 0 K, whether or not that survives to this temperature.", "The force constants were fitted to the forces in 70 randomly displaced supercells, with Born charges found by perturbation theory in our DFT code with r²SCAN.", "The strongest bonds set the cubic forces' share, which says little of a loosely held atom.", "The carriers' medians are weighted by the heat that each mode carries, and that of the free path needn't be the product of the other two. These medians follow whichever modes still carry the heat, so more scattering can raise them.", "Branches are counted from the lowest at each wavevector.", "The phonons' mesh has 405 wavevectors, and a listed mode's share of the heat is that of all its equivalent wavevectors together. The modes nearest Γ also stand for the longer waves that the mesh misses, so their shares, and those of the lowest frequencies, depend on the mesh.", "Tunnelling between branches is in the conductivity, and is left out of the shares of the heat and of the medians.", "The 4f levels of Nd, which scatter phonons and hold heat in a real crystal, are left out.", "Wavevectors q are in the reciprocal axes of the conventional cell.", "Our tests of these vibrations against measurement had no crystal with a partly filled 4f shell in the core.", "The values leave out spin–orbit coupling.", "The remaining notes are on the crystal's structure and ground state.", "Nd is calculated as trivalent, with its 4f electrons held in the core, so their moment and levels are left out. Its PAW file is pslibrary's, regenerated with an added f projector that was set by agreement with VASP.", "The gap in r²SCAN is usually too narrow, but the 4f levels that are left out, above all Pr's and Tb's, can really lie inside a wide gap, and make the real one narrower still.", "The ground state's values with spin–orbit coupling are our DFT code's without it, plus the changes that VASP finds in r²SCAN, since our DFT code can't add it with our PAW files that hold 4f electrons in the core."], "caution": "The crystal's structure or ground state is in some doubt; see the notes after the results.", "structure": {"cell": {"a": 5.883, "b": 6, "c": 10.21, "beta": 124.8}, "sites": [["Sr", "4e", 0.2612, 0.0418, 0.75], ["Nd", "2a", 0, 0, 0], ["Sb", "2d", 0.5, 0, 0.5], ["O", "4e", 0.1817, 0.0314, 0.2716], ["O", "4e", 0.2735, 0.6894, 0.045], ["O", "4e", 0.3669, 0.2281, 0.0513]], "relaxed_in": "r²SCAN", "starting_structure": "a calculated one from the Open Quantum Materials Database"}, "values": {"conductivity_W_per_m_K": 2.7, "conductivity_by_axis_W_per_m_K": {"a": 2.6, "b": 2.6, "c": 2.5}, "principal_conductivities_W_per_m_K": [2.4, 2.6, 2.9], "isotopically_pure_conductivity_W_per_m_K": 2.7, "conductivity_in_100_nm_grains_W_per_m_K": 2.0, "conductivity_by_axis_within_one_100_nm_grain_W_per_m_K": {"a": 2.0, "b": 2.0, "c": 1.9}, "frequency_below_which_heat_is_carried_in_100_nm_grains_cm-1": {"50%": 64, "90%": 227}, "percent_of_heat_by_the_lowest_three_branches_in_100_nm_grains": 56, "lattice_thermal_diffusivity_mm2_per_s": 1.2, "isochoric_heat_capacity_MJ_per_m3_K": 2.29, "heat_carriers": {"median_free_path_nm": 23, "median_speed_km_per_s": 2.9, "median_lifetime_ps": 7.7, "percent_of_heat_capacity_that_carries_half_the_heat": 0.48}, "frequency_below_which_heat_is_carried_cm-1": {"50%": 56, "90%": 183}, "percent_of_heat_by_frequency_cm-1": {"0 to 50": 43, "50 to 100": 30, "100 to 150": 12, "150 to 200": 5, "200 to 250": 2, "250 to 300": 1, "300 to 350": 1, "350 to 400": 1, "over 400": 4}, "percent_of_heat_by_branch": {"1": 21, "2": 22, "3": 23, "4": 3, "5": 2, "6": 1, "7 to 60": 27}, "modes_that_carry_the_most_heat": [{"branch": 3, "at": "q = (0, 0, 1/5)", "equivalent_wavevectors": 2, "frequency_cm-1": 50, "speed_km_per_s": 6.1, "lifetime_ps": 15, "percent_of_heat": 3.4}, {"branch": 3, "at": "q = (0, 1/9, 0)", "equivalent_wavevectors": 2, "frequency_cm-1": 37, "speed_km_per_s": 5.8, "lifetime_ps": 20, "percent_of_heat": 3.3}, {"branch": 3, "at": "q = (1/9, 0, 0)", "equivalent_wavevectors": 2, "frequency_cm-1": 43, "speed_km_per_s": 5.4, "lifetime_ps": 17, "percent_of_heat": 3.0}, {"branch": 2, "at": "q = (0, 1/9, 0)", "equivalent_wavevectors": 2, "frequency_cm-1": 23, "speed_km_per_s": 3.6, "lifetime_ps": 44, "percent_of_heat": 2.9}, {"branch": 3, "at": "q = (1/9, 1/9, −1/5)", "equivalent_wavevectors": 4, "frequency_cm-1": 57, "speed_km_per_s": 5.6, "lifetime_ps": 9.5, "percent_of_heat": 2.8}, {"branch": 3, "at": "q = (0, 1/9, 1/5)", "equivalent_wavevectors": 4, "frequency_cm-1": 60, "speed_km_per_s": 5.7, "lifetime_ps": 9.0, "percent_of_heat": 2.8}, {"branch": 3, "at": "q = (1/9, 1/9, 0)", "equivalent_wavevectors": 4, "frequency_cm-1": 61, "speed_km_per_s": 5.9, "lifetime_ps": 7.8, "percent_of_heat": 2.6}, {"branch": 1, "at": "q = (0, 1/9, 0)", "equivalent_wavevectors": 2, "frequency_cm-1": 20, "speed_km_per_s": 3.1, "lifetime_ps": 46, "percent_of_heat": 2.2}], "heat_capacity_weighted_anharmonic_linewidth_percent_of_frequency": 3.0, "cubic_forces_at_classical_thermal_displacements_percent_of_harmonic": 15, "four_phonon_percent_of_heat_carrying_phonons_scattering": 12, "tunnelling_percent_of_conductivity": 16}, "ground_state": {"method": "r²SCAN", "program": "our DFT code", "energy_above_hull_meV_per_atom": 0, "magnetic_order_without_4f_moments": "none"}, "notes_on_the_results": {"notes": ["The direction of the lowest principal value lies 22° from c.", "The conductivity would be 12% higher without four-phonon scattering, and unchanged in the relaxation-time approximation.", "Our own correction for the longest sound waves, which phono3py's mesh samples poorly, gives 15% of the conductivity.", "The grains' walls are taken to scatter every phonon. The conductivity in grains includes 0.42 W/(m K) of tunnelling, which was calculated again with the walls' scattering added to the modes' widths. The values by axis within one grain include tunnelling.", "Tunnelling isn't calculated again for the mean values without four-phonon scattering and with one isotope of each element, but is held at 0.42 W/(m K).", "By the fitted force constants, the lowest optical mode at Γ is 83 cm⁻¹, with 38% of its kinetic energy on Nd, 37% on Sr, 13% on O and 13% on Sb; and the lowest mode of the waves that double the cell, at q = (1/2, 0, 0), is 53 cm⁻¹, with 46% of its kinetic energy on Sr, 36% on Nd and 18% on O. A mode can be low because its atoms are heavy, so these shares needn't show which atom is held most loosely.", "A separate calculation of its harmonic spectrum, by frozen waves, found no imaginary mode at its own wavevectors.", "The remaining notes are on the crystal's structure and ground state.", "Learned potentials relaxed some other structures of this formula and put them higher, and DFT didn't calculate them, so one may still be lower."]}, "run_times": {"this_property": ["Drawing of randomly displaced supercells: 2 s on 4 vCPUs (Intel Xeon).", "Our DFT code, r²SCAN single point, 58 runs: from 9 s (100 atoms, 2 k-points) to 26 s (100 atoms, 6 k-points) on 16 vCPUs (AMD EPYC), summing to 14 min.", "Our DFT code, r²SCAN single point, 16 runs: from 14 s to 30 s (both of those: 60 atoms, 4 k-points) on 4 vCPUs (AMD EPYC), summing to 7.0 min.", "Our DFT code, r²SCAN DFPT permittivity and Born charges with their ground state (20 atoms, 36 k-points, 144-point k-mesh for the field's response in a reduced basis): 2.6 min on 16 vCPUs (AMD EPYC).", "phono3py and FourPhonon, phonon Boltzmann transport with three-phonon scattering and randomly sampled four-phonon processes, after a fit of force constants to given forces (20 atoms, 405 three-phonon q-points): 6.4 min on 16 vCPUs (AMD EPYC).", "Together these used 6.6 vCPU-hours."]}}